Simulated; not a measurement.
{"material": "amorphous Lu₀.₇Ba₀.₃O₁.₃₅ on 4H-SiC", "family": "amorphous insulators on GaN and silicon carbide", "design": {"channel": "4H-SiC", "host": "Lu", "guest": "Ba", "share": 0.3, "nitrogen": 0}, "what": "one cell of amorphous Lu₀.₇Ba₀.₃O₁.₃₅", "formula": "Ba12Lu28O54", "method": "Quenched from the melt with the learned potential PET-MAD, which also gave the vibrations, and relaxed with its cell in r²SCAN (our DFT code). The gap with vibrations is from one snapshot, so its difference from the gap at rest is noisy. A gap is at Γ. It passes over one filled level for every 20 anions, and up to as many empty ones that are spread over fewer than ten atoms. The optical permittivity is from r²SCAN in VASP.", "check_against_measurements": {"summary": "Barriers for holes were compared with 18 photoemission values from three groups, mostly of simple oxides on GaN. A change of insulator within one group's values was 0.63 eV off, against 1.03 eV for predicting no change, but among the metal oxides alone it was hardly better than predicting no change. Barriers for electrons failed the same check (1.6 eV off, no better than no change), and oxynitrides, the interface's own dipole and the other properties are unchecked.", "properties": {"barrier for holes": {"bar": "missed, with an error in a change of 0.63 eV, where 0.5 was allowed and predicting no change gives 1.03", "least_change_taken_as_resolved": "0.65 eV"}}, "failed": {"barrier for electrons": "an error in a change of 1.63 eV, against a bar of 0.50 and 1.60 for predicting no change"}}, "known_limit": "Against 12 measured cases on GaN and SiC, ten of this method's conduction edges were within about 0.8 eV, as often high as low. MgO's was about 3 eV too low, and that of an oxide of Al and Ti 1.5 eV too high. So a change in the barrier for electrons between insulators was no better than predicting none.", "caveats": ["By our own rule, a cell is partly crystallised if its cations' strongest Bragg peak is over half a perfect crystal's. Glassy ones have 0.15 to 0.4 of it, and some lie between.", "The hybrid's gaps of these glasses can miss those of real films by about 2 eV either way. Silica's is 9.9 eV against a measured 8.9 (Afanas'ev and Stesmans, 2000), and MgO's barriers on GaN are 2.3 eV for holes and 0.1 for electrons, against a measured 1.2 and 2.8 (Supardan and colleagues, 2019)."], "quench_ps": 13.8, "partly_crystallised": false, "density_g_cm3": 7.632, "optical_permittivity_zz": 3.532, "gap_ev": {"r2scan": 3.545, "hse06": 4.618, "dielectric_dependent_pbe0": 5.648, "dielectric_dependent_pbe0_with_vibrations": 5.393}, "cations": {"Ba": {"anions_around": 5.583, "median_bond_angstrom": 2.737}, "Lu": {"anions_around": 5.643, "median_bond_angstrom": 2.195}}, "largest_force_left_ev_angstrom": 0.02, "structure_from_learned_potential": {"lattice_angstrom": [[11.704, 0.0, 0.0], [0.0, 11.704, 0.0], [0.0, 0.0, 11.704]], "sites_fractional": [["Ba", 0.2118, 0.7544, 0.6136], ["Lu", 0.1754, 0.3754, 0.3643], ["Lu", 0.1067, 0.2978, 0.8043], ["Ba", 0.3105, 0.1421, 0.5024], ["Lu", 0.923, 0.8158, 0.185], ["Ba", 0.3888, 0.0358, 0.0654], ["Lu", 0.1468, 0.8276, 0.013], ["Lu", 0.9193, 0.2824, 0.4153], ["O", 0.3223, 0.5729, 0.7592], ["Ba", 0.4271, 0.5611, 0.404], ["O", 0.0726, 0.66, 0.9558], ["O", 0.2823, 0.2808, 0.7391], ["Lu", 0.716, 0.5853, 0.2507], ["Lu", 0.278, 0.4429, 0.6421], ["O", 0.671, 0.4209, 0.3517], ["O", 0.2751, 0.736, 0.4043], ["O", 0.746, 0.484, 0.0809], ["Lu", 0.3391, 0.8905, 0.3434], ["O", 0.906, 0.8094, 0.6634], ["Lu", 0.374, 0.6597, 0.1375], ["Lu", 0.7638, 0.6837, 0.7074], ["O", 0.1811, 0.4134, 0.9207], ["Ba", 0.9874, 0.0143, 0.59], ["O", 0.2594, 0.5461, 0.2361], ["O", 0.4913, 0.9195, 0.4288], ["Lu", 0.337, 0.363, 0.1632], ["Lu", 0.2151, 0.0028, 0.7925], ["O", 0.0101, 0.4532, 0.3628], ["Lu", 0.134, 0.6575, 0.3261], ["Lu", 0.8304, 0.0405, 0.3217], ["O", 0.96, 0.9144, 0.3481], ["Ba", 0.1098, 0.1101, 0.2121], ["O", 0.3387, 0.2372, 0.0332], ["Lu", 0.2318, 0.5877, 0.9131], ["O", 0.5864, 0.61, 0.9153], ["O", 0.7376, 0.8986, 0.4335], ["Lu", 0.8858, 0.7704, 0.4573], ["Lu", 0.7533, 0.6365, 0.9704], ["O", 0.064, 0.1147, 0.7759], ["Lu", 0.5608, 0.467, 0.038], ["O", 0.285, 0.0524, 0.3043], ["O", 0.1065, 0.7755, 0.1865], ["O", 0.649, 0.1215, 0.3035], ["O", 0.8264, 0.1325, 0.4867], ["O", 0.1595, 0.0145, 0.9924], ["O", 0.0495, 0.6908, 0.4852], ["O", 0.1381, 0.8384, 0.8154], ["O", 0.3871, 0.0179, 0.8349], ["O", 0.5887, 0.9508, 0.0151], ["O", 0.6086, 0.9697, 0.6395], ["Lu", 0.7626, 0.9286, 0.9839], ["Ba", 0.6121, 0.8672, 0.2256], ["O", 0.87, 0.5956, 0.8317], ["O", 0.5414, 0.5997, 0.1781], ["Lu", 0.6445, 0.0658, 0.4879], ["O", 0.6888, 0.502, 0.6948], ["O", 0.8136, 0.9694, 0.1579], ["O", 0.2144, 0.9744, 0.6132], ["Lu", 0.5226, 0.5338, 0.7497], ["Lu", 0.3527, 0.3428, 0.9001], ["O", 0.1625, 0.3199, 0.194], ["O", 0.5295, 0.3267, 0.1581], ["O", 0.7631, 0.7398, 0.1144], ["Ba", 0.5361, 0.1403, 0.7498], ["O", 0.7605, 0.7915, 0.8628], ["O", 0.8544, 0.3912, 0.5475], ["O", 0.6376, 0.6585, 0.4148], ["O", 0.4517, 0.4637, 0.5942], ["O", 0.2031, 0.5062, 0.4936], ["O", 0.5285, 0.3763, 0.8679], ["O", 0.9576, 0.8805, 0.9865], ["O", 0.806, 0.0902, 0.9218], ["O", 0.5791, 0.7068, 0.6733], ["Ba", 0.7356, 0.215, 0.1051], ["Lu", 0.9859, 0.0851, 0.9344], ["O", 0.3715, 0.4948, 0.024], ["O", 0.5318, 0.1994, 0.5131], ["O", 0.8794, 0.6775, 0.2992], ["Lu", 0.9666, 0.7647, 0.8383], ["O", 0.0703, 0.4261, 0.6862], ["Lu", 0.5512, 0.2815, 0.34], ["Ba", 0.8389, 0.3811, 0.7694], ["Lu", 0.5987, 0.817, 0.5273], ["Ba", 0.0172, 0.435, 0.0843], ["O", 0.4002, 0.8307, 0.1921], ["O", 0.0945, 0.2323, 0.4425], ["O", 0.9851, 0.267, 0.9449], ["O", 0.8356, 0.618, 0.5501], ["Ba", 0.5054, 0.8257, 0.8522], ["O", 0.3087, 0.737, 0.9873], ["O", 0.3677, 0.3353, 0.3466], ["Lu", 0.7063, 0.4973, 0.515], ["Lu", 0.9996, 0.5179, 0.5365], ["O", 0.8988, 0.1978, 0.2538]]}, "structure_after_r2scan": {"lattice_angstrom": [[11.984, 0.107, 0.022], [0.107, 11.073, 0.684], [0.022, 0.684, 12.194]], "sites_fractional": [["Ba", 0.1697, 0.7771, 0.6099], ["Lu", 0.1652, 0.3512, 0.3816], ["Lu", 0.1057, 0.3187, 0.8368], ["Ba", 0.3373, 0.1165, 0.5099], ["Lu", 0.912, 0.8209, 0.1635], ["Ba", 0.3861, 0.0162, 0.0274], ["Lu", 0.1385, 0.8285, 0.0225], ["Lu", 0.8908, 0.298, 0.3966], ["O", 0.3292, 0.5905, 0.7606], ["Ba", 0.4126, 0.5298, 0.4283], ["O", 0.0722, 0.6544, 0.9742], ["O", 0.276, 0.2856, 0.7857], ["Lu", 0.7058, 0.5645, 0.2457], ["Lu", 0.2666, 0.4505, 0.6707], ["O", 0.71, 0.3979, 0.3657], ["O", 0.2748, 0.7247, 0.4172], ["O", 0.7368, 0.4842, 0.0801], ["Lu", 0.3533, 0.8805, 0.3522], ["O", 0.9484, 0.8182, 0.6726], ["Lu", 0.3779, 0.6672, 0.1441], ["Lu", 0.785, 0.7391, 0.6896], ["O", 0.1847, 0.4359, 0.9353], ["Ba", 0.981, 0.0634, 0.6044], ["O", 0.278, 0.5455, 0.2534], ["O", 0.4876, 0.9115, 0.4549], ["Lu", 0.3411, 0.3592, 0.1884], ["Lu", 0.2097, 0.0124, 0.7944], ["O", 0.0241, 0.4699, 0.3607], ["Lu", 0.1425, 0.6475, 0.331], ["Lu", 0.8228, 0.0496, 0.3], ["O", 0.9509, 0.9144, 0.3108], ["Ba", 0.1096, 0.1011, 0.2225], ["O", 0.3416, 0.2285, 0.0711], ["Lu", 0.2399, 0.6209, 0.9093], ["O", 0.5892, 0.6177, 0.8925], ["O", 0.732, 0.8824, 0.4016], ["Lu", 0.8839, 0.7649, 0.4202], ["Lu", 0.7488, 0.6437, 0.9553], ["O", 0.0563, 0.1389, 0.7891], ["Lu", 0.552, 0.4822, 0.0376], ["O", 0.262, 0.0353, 0.3457], ["O", 0.0915, 0.7658, 0.1875], ["O", 0.6441, 0.1114, 0.3022], ["O", 0.8181, 0.1235, 0.4625], ["O", 0.1587, 0.0207, 0.9867], ["O", 0.043, 0.6877, 0.4688], ["O", 0.1519, 0.8239, 0.8277], ["O", 0.3843, 0.0219, 0.8028], ["O", 0.5867, 0.952, 0.9837], ["O", 0.6724, 0.8912, 0.6219], ["Lu", 0.7582, 0.945, 0.9639], ["Ba", 0.6174, 0.8644, 0.2017], ["O", 0.8619, 0.603, 0.8285], ["O", 0.5498, 0.6206, 0.1595], ["Lu", 0.6579, 0.0373, 0.4896], ["O", 0.6611, 0.4044, 0.6891], ["O", 0.8081, 0.9946, 0.1327], ["O", 0.1897, 0.9977, 0.6269], ["Lu", 0.5297, 0.5196, 0.7499], ["Lu", 0.3466, 0.3483, 0.9338], ["O", 0.1685, 0.3194, 0.2157], ["O", 0.5336, 0.3461, 0.177], ["O", 0.7666, 0.7597, 0.079], ["Ba", 0.5193, 0.219, 0.7232], ["O", 0.7703, 0.8184, 0.8455], ["O", 0.868, 0.3824, 0.5524], ["O", 0.6204, 0.6252, 0.3984], ["O", 0.4334, 0.4258, 0.6293], ["O", 0.1997, 0.4723, 0.5073], ["O", 0.5191, 0.3741, 0.8949], ["O", 0.9579, 0.8878, 0.9803], ["O", 0.8092, 0.1232, 0.8969], ["O", 0.6132, 0.6511, 0.6417], ["Ba", 0.7391, 0.2364, 0.0842], ["Lu", 0.9822, 0.0912, 0.9423], ["O", 0.3698, 0.5075, 0.0366], ["O", 0.5516, 0.1827, 0.5165], ["O", 0.8441, 0.6781, 0.283], ["Lu", 0.9733, 0.7635, 0.8483], ["O", 0.0717, 0.449, 0.7033], ["Lu", 0.569, 0.2732, 0.3432], ["Ba", 0.8408, 0.3645, 0.781], ["Lu", 0.6078, 0.7739, 0.4965], ["Ba", 0.0241, 0.4456, 0.0961], ["O", 0.4049, 0.8412, 0.199], ["O", 0.056, 0.2185, 0.4424], ["O", 0.9849, 0.2773, 0.9685], ["O", 0.8291, 0.6287, 0.5531], ["Ba", 0.5284, 0.8473, 0.8071], ["O", 0.3047, 0.7595, 0.002], ["O", 0.3776, 0.3131, 0.3616], ["Lu", 0.7129, 0.489, 0.5308], ["Lu", 0.0052, 0.5066, 0.5401], ["O", 0.8903, 0.2232, 0.2391]]}, "run_times": ["r²SCAN and HSE06 on the channel's crystal in our DFT code (8 atoms): 8 s on 16 vCPUs (Intel Xeon).", "melt, quench and vibrations of the glass with PET-MAD, 6 runs (94 atoms): 1,354 to 1,436 s each on 4 vCPUs (AMD EPYC).", "r²SCAN relaxation of the glass in our DFT code, 6 runs (94 atoms): 343 to 1,235 s each on 16 vCPUs (AMD EPYC, Intel Xeon).", "levels of the glass in our DFT code, once with HSE06 and twice with dielectric-dependent PBE0, 6 runs (94 atoms): 731 to 1,010 s each on 16 vCPUs (Intel Xeon).", "melt and quench of the insulator on the channel with PET-MAD, 10 runs (274 atoms): 994 to 2,173 s each on 16 vCPUs (AMD EPYC).", "r²SCAN relaxation of the stack in our DFT code, 10 runs (370 atoms): 342 to 530 s each on 16 vCPUs (AMD EPYC, Intel Xeon)."]}